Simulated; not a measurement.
{"formula": "CaAu3Sb", "space_group": "P2_1/c", "property": "electric field gradients and quadrupole couplings", "method": {"name": "r²SCAN", "program": "dft", "known_error": "These runs use's own PAW data, which differ from the ground state's."}, "notes": ["The gradients are for atoms at rest. Vzz is the tensor's principal value of largest size. A coupling is the size of eQVzz/h, for the isotope's tabulated quadrupole moment Q (Stone, IAEA, INDC(NDS)-0833, 2021). A site's number counts its element's sites in the structure's order.", "Spin–orbit coupling is left out, which can move the gradients at and beside Au and Sb. In our tests it moved some heavy elements' by next to nothing, and Bi's in Bi₂Se₃ by over half."], "caution": "Some of these results are doubtful; see the notes after them.", "structure": {"cell": {"a": 7.478, "b": 7.594, "c": 8.496, "beta": 114.16}, "sites": [["Ca", "4e", 0.1937, 0.0445, 0.2246], ["Au", "4e", 0.0149, 0.6765, 0.0533], ["Au", "4e", 0.2168, 0.072, 0.8626], ["Au", "4e", 0.3937, 0.1366, 0.6257], ["Sb", "4e", 0.3697, 0.7414, 0.54]], "relaxed_in": "r²SCAN", "starting_structure": "a calculated one from the Alexandria database"}, "values": {"sites": {"Ca": {"Vzz_1e21_V_per_m2": -0.71, "asymmetry": 0.77, "isotope": "43Ca", "quadrupole_coupling_size_MHz": 0.698, "highest_NQR_line_MHz": 0.14}, "Au1": {"Vzz_1e21_V_per_m2": 16.1, "asymmetry": 0.79, "Vzz_axis": "at 72° to its shortest bond (to Sb)", "isotope": "197Au", "quadrupole_coupling_size_MHz": 213, "highest_NQR_line_MHz": 117}, "Au2": {"Vzz_1e21_V_per_m2": 16.6, "asymmetry": 0.6, "Vzz_axis": "at 81° to its shortest bond (to Sb)", "isotope": "197Au", "quadrupole_coupling_size_MHz": 220, "highest_NQR_line_MHz": 116}, "Au3": {"Vzz_1e21_V_per_m2": 15.1, "asymmetry": 0.68, "Vzz_axis": "at 74° to its shortest bond (to Sb)", "isotope": "197Au", "quadrupole_coupling_size_MHz": 200, "highest_NQR_line_MHz": 107}, "Sb": {"Vzz_1e21_V_per_m2": -10.9, "asymmetry": 0.96, "isotope": "121Sb", "quadrupole_coupling_size_MHz": 143, "highest_NQR_line_MHz": 38.1}}}, "ground_state": {"method": "r²SCAN", "program": "dft", "energy_above_hull_meV_per_atom": 78, "magnetic_order": "none"}, "notes_on_the_results": {"notes": ["By Löwdin's projections in the DFT code, Au1's d orbitals hold 9.72 electrons, and dxy + dx²−y² − (dxz + dyz)/2 − dz² is −0.04, with z along the axis of Vzz; Au2's d orbitals hold 9.73 electrons, and dxy + dx²−y² − (dxz + dyz)/2 − dz² is 0.00, with z along the axis of Vzz; Au3's d orbitals hold 9.70 electrons, and dxy + dx²−y² − (dxz + dyz)/2 − dz² is −0.03, with z along the axis of Vzz. These counts move charge from anions to cations, so they compare only between sites with like neighbours, and to about 0.03 electron. A positive imbalance makes Vzz more positive, but uneven p orbitals, which aren't counted, often outweigh it.", "The gradient at Au1, Au2 and Au3 is less sure than the known error says. Those of linear gold(I) were 11 to 38% too small, and those of square-planar gold(III) up to 1.9 mm/s off, most of all where the measured one is near zero.", "At Ca and Sb, a coarser mesh of k-points may change the gradient by up to a quarter, or by 0.04 × 10²¹ V/m² where it is small.", "Where the asymmetry is near 1, Vzz's sign and axis say little."]}, "run_times": {"this_property": ["r²SCAN single point with electric field gradients (20 atoms, 440 k-points): 76 s on 16 vCPUs (Intel Xeon).", "r²SCAN single point with electric field gradients on a coarser k-mesh as a check (20 atoms, 210 k-points): 1.9 min on 16 vCPUs (Intel Xeon).", "r²SCAN single point (20 atoms, 210 k-points): 42 s on 16 vCPUs (Intel Xeon).", "Together these used 63 vCPU-minutes."]}}